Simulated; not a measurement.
{"formula": "Rb3Mn2GeBr9", "space_group": "P-3m1", "property": "relaxed structure and formation energy", "method": {"name": "r²SCAN+U+rVV10 (U = 1.7 eV on Mn)", "program": "dft", "known_error": "On oxides and halides with a U in our tests, it missed measured formation enthalpies by 0.03 eV per atom and volumes by 2% on average. Its competing phases and elements may have used any of our builds. Put on one zero, their energies agreed within 0.13 meV per atom in nine of ten, but about one magnetic run in fifty ended in another state."}, "notes": ["A learned potential took the relaxation's first steps, and DFT finished it. No distortion of lower symmetry was looked for, except any that an order of spins or orbitals brings, so the crystal may be unstable against one.", "The hull is built from a list of measured and predicted phases of these elements, in the same method. Most of those were relaxed by a learned potential and then loosely by DFT, which in a few left the potential's cell as it was.", "The energies of the metals with a U, and of O₂, F₂ and Cl₂, each have a shift that is fitted to measured formation enthalpies.", "A label such as Rb1 counts that element's sites, in the structure's order.", "Our list of phases has no other structure of this formula, so none was compared.", "In our tests on five chlorides and bromides, the gap in r²SCAN with a U was up to 1.5 eV too narrow.", "r²SCAN+U+rVV10 can choose the wrong magnetic order, or give one to a crystal that really has none."], "caution": "Some of these results are doubtful; see the notes after them.", "structure": {"cell": {"a": 7.603, "c": 9.314}, "sites": [["Rb", "1a", 0, 0, 0], ["Rb", "2d", "1/3", "2/3", 0.3333], ["Mn", "2d", "1/3", "2/3", 0.8373], ["Ge", "1b", 0, 0, 0.5], ["Br", "3e", 0.5, 0, 0], ["Br", "6i", 0.1695, 0.8305, 0.6706]], "relaxed_in": "r²SCAN+U+rVV10 (U = 1.7 eV on Mn)", "before_relaxation": {"source": "a calculated one from the Alexandria database", "space_group": "P-3m1", "cell": {"a": 7.703, "c": 9.432}, "sites": [["Rb", "1a", 0, 0, 0], ["Rb", "2d", "1/3", "2/3", 0.332], ["Mn", "2d", "1/3", "2/3", 0.8376], ["Ge", "1b", 0, 0, 0.5], ["Br", "3e", 0.5, 0, 0], ["Br", "6i", 0.1705, 0.8295, 0.6722]]}}, "values": {"formation_energy_eV_per_atom": -1.422, "energy_above_hull_meV_per_atom": 31, "band_gap_eV": 2.56, "gap_is_direct": false, "least_direct_gap_eV": 2.97, "density_g_per_cm3": 4.12, "volume_Å3_per_atom": 31.08, "magnetic_order": "antiferromagnetic", "kind_of_order_is_decided_in_this_method": true, "net_moment_μB_per_formula_unit": 0.0, "dimensions_of_bonding": 3, "is_polar": false, "nearest_neighbours_Å": {"Mn–Br": 2.66, "Ge–Br": 2.74, "Rb–Br": 3.79}, "neighbours": {"Rb1": "12 Br (6 at 3.79 and 6 at 3.80 Å) [RbBr₁₂ cuboctahedron]", "Rb2": "12 Br (9 at 3.80 and 3 at 3.81 Å) [RbBr₁₂ cuboctahedron]", "Mn": "6 Br (3 at 2.66 and 3 at 2.67 Å) [MnBr₆ octahedron]", "Ge": "6 Br at 2.74 Å [GeBr₆ octahedron]", "Br1": "2 Mn at 2.67 Å (180° apart) and 4 Rb at 3.80 Å", "Br2": "1 Mn at 2.66 Å, 1 Ge at 2.74 Å (Mn–Br–Ge 180°) and 4 Rb (1 at 3.79, 2 at 3.80 and 1 at 3.81 Å)"}, "lowest_mixture_of_other_formulas": [{"formula": "RbMnBr3", "space_group": "Pnma", "share_of_atoms": 0.667, "formation_energy_eV_per_atom": -1.585, "structure_is_by_analogy": true}, {"formula": "RbGeBr3", "space_group": "P2_12_12_1", "share_of_atoms": 0.333, "formation_energy_eV_per_atom": -1.19, "structure_is_by_analogy": true}], "energy_above_that_mixture_meV_per_atom": 31}, "notes_on_the_results": {"notes": ["Through its 6 Br, Mn shares corners with 3 Mn (Mn–Br–Mn 180°) and 3 Ge. Through its 6 Br, Ge shares corners with 6 Mn. That count leaves out Rb.", "The formation energy is relative to bcc Rb, Mn's fitted energy, diamond Ge and solid Br₂.", "The RbGeBr₃ in the mixture lies 4 meV per atom below a measured form, which is in space group Pna2_1 (COD 1541040).", "In rougher runs, whose k-points may differ, another magnetic order lies only 1.9 meV per Mn above the one that is given, and has a gap in r²SCAN+U+rVV10 that is about 0.4 eV narrower.", "Occupations of the d shells' natural orbitals, out of 1 for each spin, with U = 1.7 eV on Mn: Mn, majority 1.00 × 3, 0.99 × 2 and minority 0.11 × 2, 0.03 × 3.", "The band gap is indirect, from K to A. The least direct gap lies at H."]}, "run_times": {"relaxation_and_ground_state": ["The learned potential PET-OMat, first guess at the structure, which DFT may not use (15 atoms): 12 s on 4 vCPUs (AMD EPYC).", "r²SCAN+U+rVV10 single point, 7 runs (spin-polarised): from 16 s (15 atoms, 18 k-points, light settings) to 34 s (30 atoms, 9 k-points, light settings) on 4 vCPUs (Intel Xeon), summing to 2.8 min.", "r²SCAN+U+rVV10 single point, 6 runs (spin-polarised): from 15 s (15 atoms, 100 k-points) to 33 s (30 atoms, 18 k-points, light settings) on 16 vCPUs (Intel Xeon), summing to 2.5 min.", "r²SCAN+U+rVV10 relaxation (15 atoms, 18 k-points, spin-polarised, 4 steps): 16 s on 16 vCPUs (Intel Xeon).", "r²SCAN+U+rVV10 single point with band energies, 2 runs (15 atoms, 100 k-points, spin-polarised): 21 s (bands at 9 k-points) and 23 s (bands at 25 k-points) on 16 vCPUs (Intel Xeon).", "Together these used 68 vCPU-minutes."]}}